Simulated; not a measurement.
{"title": "Diffusion of La through Nb, by vacancies", "series": ["Guests in Nb, on the host's site", "La in elemental metals, on the host's site"], "method": "Plane-wave PAW DFT in our DFT code, in a neutral periodic cell of the ideal crystal, of fixed size, at 0 K, with no zero-point energy or spin–orbit coupling. The learned potential PET-OMat-S 1.0 proposed starting structures, and gives none of the values. r²SCAN relaxed them with quicker settings: a 2×2×2 k-mesh, a smearing of 0.2 eV, coarser grids, larger cores for a host's late metals, and plane waves that fade out around 390 eV. r²SCAN's energies are single points at those structures, on a 5×5×5 mesh (interpolated from a coarser one) with that cutoff at 390 eV and a search for lower electronic and magnetic states, and are extrapolated from a smearing of 0.1 eV to none. PBEsol, RPBE and optB86b-vdW gave single points on the coarse mesh, with spin only where r²SCAN has moments and with those structures stretched to each one's own lattice, and take r²SCAN's correction for the mesh.", "search": "The potential found 3 forms and tried 23 paths between them. r²SCAN then made 5 relaxations, screened the saddles that could matter by single points, and made 3 climbing-image elastic bands, from bent starts. No saddle's vibrations were calculated. The search allows one vacancy, within 5.2 Å of the guest, and at most one host atom on a wrong site, so it leaves out clusters of vacancies. This is diffusion through the perfect lattice, while in a real film grain boundaries are often much faster.", "definitions": "The migration barrier is the highest saddle of the lowest path found on which the guest can travel without end, over the defect's lowest form. The pair has to travel as a whole, so the vacancy must also get round the guest, or leave it and come back. A binding energy is positive where the two attract. The activation energies are the highest saddle over the lone guest on its site, with and without the cost of making the vacancy, and hold at low temperature while few guests are paired. But where a vacancy costs less than the binding energy, most guests on these sites are paired in equilibrium, so the one with equilibrium vacancies counts from the pair, and equals the migration barrier. Clusters aren't allowed for. A guest that prefers another sort of site has to pay that difference too. A removed host atom joins the host. A relaxation volume is by how much the defect would swell a free crystal, and directions are on the conventional cell's three axes.", "known_errors": "Against measurements, the main method's activation energies were 7% off on average (0.23 eV, and at worst 32% too low, for Pt in Pt) for self-diffusion in 9 metals, and 6% off on average (0.22 eV, and at worst 17% too high, for Al in Zr) for 14 solutes in Ni, W, Ti and Zr. Differences between guests in one host were off by 0.28 eV, which is 74% of their mean size, and 10 of the 11 over 0.3 eV had the right sign. That misses our mark for the differences. The barrier wasn't checked apart from the other terms. In tests, a final mesh 1.6 times as dense moved 9 barriers by 0.01 eV on average (0.4% of their size, and 0.03 eV at most), and 21 vacancies' formation energies by 0.03 eV on average (1.4% of their size, and 0.13 eV at most). Cells of twice the size moved 14 barriers by 0.09 eV on average (3.0% of their size, and 0.39 eV at most), and 12 vacancies' formation energies by 0.07 eV on average (2.3% of their size, and 0.29 eV at most). VASP in our DFT code's place moved 7 barriers by 0.01 eV on average (0.3% of their size, and 0.02 eV at most), and 4 vacancies' formation energies by 0.01 eV on average (0.3% of their size, and 0.02 eV at most). The search can miss a lower path or form. Of 53 routes that a test searched again, twice as hard and with other potentials, 4 ended with a saddle or a resting form over 0.1 eV lower, and 2 with one that much higher, by up to 23% of the barrier. Binding energies are less sure in proportion. The denser mesh moved 7 of them by 0.03 eV on average (9% of their size, and 0.06 eV at most), and the larger cells moved 10 by 0.04 eV (10%, and 0.14 eV at most).", "host": {"name": "Nb", "structure": "body-centred cubic", "space_group": "Im-3m (229)", "r²SCAN lattice constants, Å": [3.304, 3.304, 3.304], "r²SCAN bulk modulus, GPa": 175, "supercell": "108 sites, at least 14.02 Å from their images"}, "values": {"migration barrier, eV": {"r²SCAN": 1.5, "PBEsol": 1.45, "RPBE": 1.38, "optB86b-vdW": 1.43}, "vacancy's formation energy, eV": {"r²SCAN": 2.79, "PBEsol": 2.86, "RPBE": 2.61, "optB86b-vdW": 2.8}, "activation energy with equilibrium vacancies, eV": {"r²SCAN": 2.9, "PBEsol": 3.04, "RPBE": 2.71, "optB86b-vdW": 2.95}, "binding energy of the lowest pair, eV": {"r²SCAN": 1.38, "PBEsol": 1.28, "RPBE": 1.28, "optB86b-vdW": 1.28}, "activation energy at a fixed concentration of vacancies, eV": {"r²SCAN": 0.12, "PBEsol": 0.18, "RPBE": 0.1, "optB86b-vdW": 0.15}, "r²SCAN binding energy of a pair 4.67 Å apart, partly with the quicker settings, eV": 0.01, "the path's highest hop that moves the guest": {"in which": "an atom of Nb moves 2.65 Å and the guest moves 1.06 Å", "its top over the lowest pair, eV": {"r²SCAN": 1.5, "PBEsol": 1.45, "RPBE": 1.38, "optB86b-vdW": 1.43}}, "directions": "That barrier is for travel in all three dimensions.", "agreement": "r²SCAN, PBEsol, RPBE and optB86b-vdW put the migration barrier from 1.38 to 1.50 eV, a spread of 8% of r²SCAN's value."}, "rates": {"about": "Each is log₁₀ of a rate in s⁻¹, as ν exp(−E/kT) with that functional's energy. ν is 3 THz, the frequency in a sine-shaped well of the limiting hop's r²SCAN height, length and mass. That leaves out the entropy and the number of equivalent hops, which can add two or more decades, and an error of 0.1 eV is 0.75 decades at 400 °C.", "one pair's passages over the highest saddle": {"100 °C": {"r²SCAN": -7.8, "PBEsol": -7.2, "RPBE": -6.1, "optB86b-vdW": -6.8}, "400 °C": {"r²SCAN": 1.2, "PBEsol": 1.6, "RPBE": 2.2, "optB86b-vdW": 1.8}, "800 °C": {"r²SCAN": 5.4, "PBEsol": 5.6, "RPBE": 6.0, "optB86b-vdW": 5.8}}, "one guest atom's, with equilibrium vacancies": {"100 °C": {"r²SCAN": -26.7, "PBEsol": -28.6, "RPBE": -24.1, "optB86b-vdW": -27.4}, "400 °C": {"r²SCAN": -9.3, "PBEsol": -10.3, "RPBE": -7.8, "optB86b-vdW": -9.6}, "800 °C": {"r²SCAN": -1.2, "PBEsol": -1.8, "RPBE": -0.3, "optB86b-vdW": -1.4}}}, "the lowest form, in r²SCAN": {"form": "The guest lies off the sites, 1.06 Å from the nearest. Empty sites: Nb (1.1 Å from the guest), Nb (1.8 Å from the guest).", "guest's nearest atoms' distances, Å": {"Nb": [2.83, 2.83, 2.84, 3.01, 3.01, 3.01, 3.37, 3.37, 3.37]}, "guest's Bader charge, e": 0.47, "guest's Bader volume, Å³": 22.8, "guest's moment, μB": 0.0, "relaxation volume, Å³": 1.0, "atoms around the guest (x y z from it, Å)": "Nb 1.09 1.09 2.37; Nb 1.09 -2.37 -1.09; Nb -2.37 1.10 -1.10; Nb 2.86 -0.65 0.65; Nb -0.65 2.87 0.65; Nb -0.65 -0.65 -2.87; Nb -2.26 1.10 2.25; Nb -2.26 -2.25 -1.10; Nb 1.09 -2.26 2.26"}, "the highest saddle, in r²SCAN": {"on a hop in which": "an atom of Nb moves 2.65 Å and the guest moves 1.06 Å", "guest's nearest atoms' distances, Å": {"Nb": [2.88, 2.88, 2.96, 3.01, 3.07, 3.07, 3.14, 3.17, 3.19, 3.28, 3.28, 3.48, 3.48, 3.55]}, "guest's Bader charge, e": 0.34, "guest's Bader volume, Å³": 21.6, "guest's moment, μB": 0.0, "relaxation volume, Å³": 2.2, "atoms around the guest (x y z from it, Å)": "Nb 1.60 1.87 -1.49; Nb -1.87 -1.61 -1.49; Nb 1.60 -1.60 1.90; Nb -1.83 1.82 -1.54; Nb 1.56 1.82 1.92; Nb -1.82 -1.56 1.92; Nb -0.08 0.08 -3.14; Nb -1.81 1.81 1.87; Nb 2.12 -2.12 -1.08; Nb 3.27 0.18 0.20; Nb -0.18 -3.27 0.20; Nb -0.14 3.47 0.20; Nb -3.47 0.13 0.20"}, "path": {"about": "Energies here are r²SCAN's with the quicker settings, over form A, which is the lowest with the final ones. These hops can be repeated without end, and each round advances the guest by 0.95 Å along [1 -1 1] on average.", "forms": {"A": {"energy, eV": 0.0, "form": "The guest lies off the sites, 1.06 Å from the nearest. Empty sites: Nb (1.1 Å from the guest), Nb (1.8 Å from the guest)."}, "B": {"energy, eV": 1.37, "form": "The guest is on a site of Nb, 0.01 Å from its centre. Empty site: Nb (4.7 Å from the guest)."}}, "hops": [{"from": "A", "to": "B", "in which": "an atom of Nb moves 2.65 Å and the guest moves 1.06 Å", "top, eV": 1.49}, {"from": "B", "to": "A", "in which": "an atom of Nb moves 2.65 Å and the guest moves 1.06 Å", "top, eV": 1.49}, {"from": "A", "to": "A", "in which": "the guest moves 0.75 Å", "top, eV": 0.02}]}, "run_times": ["r²SCAN relaxation of the perfect supercell, in our DFT code (108 atoms): 98 s on 16 vCPUs (AMD EPYC).", "r²SCAN single points at the full cutoff, on the fine mesh with a search for lower electronic states, and on the coarse mesh, in our DFT code, 2 runs (107 to 108 atoms): 810 to 901 s each on 16 vCPUs (AMD EPYC).", "single points in PBEsol, RPBE, optB86b-vdW, in our DFT code, 2 runs (107 to 108 atoms): 170 to 197 s each on 8 vCPUs (AMD EPYC).", "relaxations of a reference crystal or molecule in each functional, in our DFT code, 4 runs (1 to 4 atoms): 5 to 21 s each on 8 vCPUs (AMD EPYC).", "a search for forms and paths with the learned potential PET-OMat-S 1.0, which only proposes structures (107 atoms): 213 s on 8 vCPUs (AMD EPYC).", "a stretch of the search for the lowest path, which is many r²SCAN relaxations and elastic bands, in our DFT code (107 atoms): 92 s on one H100.", "r²SCAN single points at the full cutoff, on the fine mesh with a search for lower electronic states, and on the coarse mesh, in our DFT code, 3 runs (107 to 108 atoms): 37 to 40 s each on one H100.", "single points in PBEsol, RPBE, optB86b-vdW, in our DFT code, 2 runs (107 to 108 atoms): 16 s each on one H100.", "a search for single sites' forms with the learned potential PET-OMat-S 1.0, which only proposes structures, 2 runs (107 to 108 atoms): 50 to 119 s each on 4 vCPUs (AMD EPYC).", "r²SCAN relaxations of one site, in our DFT code, 2 runs (107 to 108 atoms): 88 to 211 s each on 8 vCPUs (AMD EPYC, AMD EPYC 9755)."]}